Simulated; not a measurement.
{"formula": "TiV2Al2", "space_group": "P4/mbm", "property": "electric field gradients and quadrupole couplings", "method": {"name": "r²SCAN", "program": "dft", "known_error": "In our tests on 74 crystals, none a known magnet or with a U, 83 quadrupole couplings lay typically 10% from the measured ones, but small ones can be far off, and in four salts with nearly degenerate d orbitals Fe's Mössbauer splittings were mostly 1.6 to 3 times too large."}, "notes": ["The gradients are for atoms at rest. Vzz is the tensor's principal value of largest size. A coupling is the size of eQVzz/h, for the isotope's tabulated quadrupole moment Q (Stone, IAEA, INDC(NDS)-0833, 2021).", "The remaining notes are on the crystal's structure and ground state.", "r²SCAN can give a metal moments that are too large, or that the real one lacks, and can choose the wrong order."], "caution": "Some of these results are doubtful; see the notes after them.", "values": {"sites": {"Ti": {"Vzz_1e21_V_per_m2": 0.67, "asymmetry": 0.0, "isotope": "49Ti", "quadrupole_coupling_size_MHz": 3.98, "highest_NQR_line_MHz": 0.852}, "V": {"Vzz_1e21_V_per_m2": -3.98, "asymmetry": 0.12, "isotope": "51V", "quadrupole_coupling_size_MHz": 5.0, "highest_NQR_line_MHz": 1.07}, "Al": {"Vzz_1e21_V_per_m2": 1.51, "asymmetry": 0.26, "Vzz_axis": "along c", "isotope": "27Al", "quadrupole_coupling_size_MHz": 5.34, "highest_NQR_line_MHz": 1.58}}}, "structure": {"cell": {"a": 6.923, "c": 3.214}, "sites": [["Ti", "2a", 0, 0, 0], ["V", "4h", 0.1719, 0.6719, 0.5], ["Al", "4g", 0.3721, 0.8721, 0]], "relaxed_in": "r²SCAN", "starting_structure": "a calculated one from the Alexandria database"}, "ground_state": {"method": "r²SCAN", "program": "dft", "energy_above_hull_meV_per_atom": 174, "magnetic_order": "antiferromagnetic"}, "notes_on_the_results": {"notes": ["By Löwdin's projections, Al's p orbital along the axis of Vzz holds 0.82 electrons, and the two across it 0.89 each on average. These counts move charge from anions to cations, so they compare only between sites with like neighbours, and to about 0.03 electron. In our tests an imbalance of under 0.2 electron followed the gradient poorly.", "At Ti and V, a coarser mesh of k-points may change the gradient by up to a quarter, or by 0.04 × 10²¹ V/m² where it is small.", "The gradients are those of the magnetic state, whose order, uneven filling of the orbitals or slight distortion can give a site a gradient or an asymmetry that the structure's symmetry forbids. Where it makes a site's atoms differ, the largest is given. Vzz runs from +0.29 to +0.67 at Ti. An NQR line leaves out the hyperfine field of that order, which would split it.", "The remaining notes are on the crystal's structure and ground state.", "In its magnetic order, a distortion shifts atoms by up to 0.02 Å, which is averaged out in the structure that is given."]}, "run_times": {"this_property": ["r²SCAN single point with electric field gradients, 2 runs (20 atoms, spin-polarised): 44 s (288 k-points) and 78 s (600 k-points) on 16 vCPUs (Intel Xeon).", "r²SCAN single point (20 atoms, 288 k-points, spin-polarised): 55 s on 16 vCPUs (Intel Xeon).", "Together these used 47 vCPU-minutes."]}}